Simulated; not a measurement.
{"formula": "V2FeRu3", "space_group": "P4/mmm", "property": "magnetic moments under pressure", "method": {"name": "r²SCAN, from cells of slightly less and more volume with the shape and atoms relaxed, at 0 K", "program": "dft", "known_error": "In our tests of r²SCAN on three strongly magnetic metals, the net moment's fall with pressure was within 12% of the measured one in two of them, but three times too small in YFe₂, and in 29 crystals whose d ln m/d ln V was 1 or more, another meta-GGA found no magnetic order in half, and typically differed by a factor of two in the rest."}, "notes": ["The remaining notes are on the crystal's structure and ground state.", "r²SCAN puts the magnetic metals Cr, Fe and Co too low in energy beside many of their compounds, so one that has been made can seem unstable, most of all where that element is among its competing phases.", "r²SCAN can give a metal moments that are too large, or that the real one lacks, and can choose the wrong order."], "values": {"log_moment_slope_with_log_volume": 1.87, "hydrostatic_bulk_modulus_GPa": 245}, "structure": {"cell": {"a": 2.999, "c": 8.896}, "sites": [["V", "2g", 0, 0, 0.3263], ["Fe", "1a", 0, 0, 0], ["Ru", "1d", 0.5, 0.5, 0.5], ["Ru", "2h", 0.5, 0.5, 0.171]], "relaxed_in": "r²SCAN", "starting_structure": "a calculated one from the Alexandria database"}, "ground_state": {"method": "r²SCAN", "program": "dft", "energy_above_hull_meV_per_atom": 3, "magnetic_order": "ferrimagnetic"}, "notes_on_the_results": {"notes": ["With 2% less and more volume (steps of 0.02 in ln V), and the shape and atoms relaxed, in the same magnetic order, the pressure changes by +5.14 and −4.68 GPa, which is a bulk modulus of 245 GPa. Each 1% of volume changes a by 0.32% and c by 0.36%.", "The integral of the spin density's size, which is 1.01 μB per atom, changes by −3.71% when squeezed and by +3.78% when stretched, so d ln m/d ln V is 1.87. The net moment changes by +0.014 and −0.004 μB per formula unit."]}, "run_times": {"this_property": ["r²SCAN relaxation in a fixed cell, 5 runs (6 atoms, 1,152 k-points, spin-polarised): from 10 s (1 step) to 16 s (4 steps) on 16 vCPUs (AMD EPYC), summing to 67 s."]}}